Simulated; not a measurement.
{"formula": "CsAu3S2", "space_group": "P-3m1", "property": "band gap under pressure", "method": {"name": "r²SCAN+rVV10, from cells of slightly less and more volume with the shape and atoms relaxed, at 0 K", "program": "dft", "known_error": "In our tests of r²SCAN on nine mostly stiff crystals without moments, the gap's dE/d ln V was on average 1.0 eV from the measured one and its dE/dP 7 meV per GPa, though a soft crystal's error per GPa can be many times that."}, "notes": ["The slopes leave out spin–orbit coupling, which can change them.", "The remaining notes are on the crystal's structure and ground state.", "The gap in r²SCAN+rVV10 is typically 20 to 30% too narrow, by our tests.", "With spin–orbit coupling a gap in r²SCAN+rVV10 is usually too narrow, so it needn't be nearer the real one than the gap without."], "caution": "The crystal's structure or ground state is in some doubt; see the notes after the results.", "values": {"gap_slope_with_pressure_meV_per_GPa": -151, "gap_slope_with_log_volume_eV": 2.64, "least_direct_gap_slope_with_log_volume_eV": 4.29, "hydrostatic_bulk_modulus_GPa": 17.4}, "structure": {"cell": {"a": 6.218, "c": 4.984}, "sites": [["Cs", "1a", 0, 0, 0], ["Au", "3f", 0.5, 0, 0.5], ["S", "2d", "1/3", "2/3", 0.2021]], "relaxed_in": "r²SCAN+rVV10", "starting_structure": "a measured one from the Crystallography Open Database"}, "ground_state": {"method": "r²SCAN+rVV10", "program": "dft", "energy_above_hull_meV_per_atom": 0, "band_gap_eV": 2.1, "band_gap_with_spin_orbit_eV": 1.89, "magnetic_order": "none"}, "notes_on_the_results": {"notes": ["With 2% less and more volume (steps of 0.02 in ln V), and the shape and atoms relaxed, the pressure changes by +0.38 and −0.32 GPa, which is a bulk modulus of 17.4 GPa. Each 1% of volume changes a by 0.18% and c by 0.65%.", "The r²SCAN+rVV10 gap changes by −53 meV when squeezed and by +52 meV when stretched, so dE/d ln V is 2.64 eV and dE/dP is −151.2 meV per GPa.", "The least direct gap changes by −87 meV when squeezed and by +85 meV when stretched, so its dE/d ln V is 4.29 eV and its dE/dP is −246.1 meV per GPa.", "The remaining notes are on the crystal's structure and ground state.", "Learned potentials relaxed some other structures of this formula and put them higher, and DFT didn't calculate them, so one may still be lower."]}, "run_times": {"this_property": ["r²SCAN+rVV10 relaxation in a fixed cell, 5 runs (6 atoms, 252 k-points): from 5 s (1 step) to 10 s (3 steps) on 16 vCPUs (AMD EPYC), summing to 36 s.", "r²SCAN+rVV10 single point with band energies, 3 runs (6 atoms, 80 k-points, bands at 51 k-points): 8 to 9 s each on 4 vCPUs (AMD EPYC), summing to 26 s.", "Together these used 11 vCPU-minutes."]}}